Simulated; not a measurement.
{"formula": "Cu4FeGe2S7", "space_group": "C2", "property": "core-level binding energy in X-ray photoemission", "of": {"line": "S 2p3/2"}, "method": {"name": "HSE06 without the valence electrons' spin–orbit coupling, with a core electron taken out of one atom in a supercell of 56 atoms, and the valence electrons relaxed (ΔSCF)", "program": "dft", "known_error": "In our tests without moments, this calculation in HSE06 missed 25 measured lines of B to Ti by 0.45 eV on average, mostly on the low side."}, "notes": ["The spins were started in the crystal's antiferromagnetic order.", "Counted from the valence band's top, an energy tells as much of that top as of the atom's charge, and a spectrum that is counted from the Fermi level would lie higher.", "The sites of S are numbered as the structure lists them, and a value without a site is the mean over its atoms.", "The energies are the calculation's own, with no measured line to set their scale. In the supercell, the DFT code's search for a lower state of the electrons was off. Satellites, vibrations and surfaces are left out.", "The remaining notes are on the crystal's structure and ground state.", "r²SCAN can choose the wrong magnetic order, or give one to a crystal that really has none."], "caution": "The crystal's structure or ground state is in some doubt; see the notes after the results.", "structure": {"cell": {"a": 11.708, "b": 5.315, "c": 8.343, "beta": 98.55}, "sites": [["Cu", "4c", 0.1422, 0, 0.4335], ["Cu", "4c", 0.2118, 0.5029, 0.1429], ["Fe", "2a", 0, 0.0105, 0], ["Ge", "4c", 0.0754, 0.5195, 0.7167], ["S", "2b", 0, 0.2617, 0.5], ["S", "4c", 0.0705, 0.7556, 0.2168], ["S", "4c", 0.1445, 0.2593, 0.9229], ["S", "4c", 0.2171, 0.7508, 0.6444]], "relaxed_in": "r²SCAN", "starting_structure": "a calculated one from the Open Quantum Materials Database"}, "values": {"binding_energy_from_the_valence_band_top_eV": 161.48, "binding_energy_from_the_valence_band_top_by_site_eV": {"S1": 161.95, "S2": 161.45, "S3": 161.46, "S4": 161.31}, "counted_from": "the valence band's top"}, "ground_state": {"method": "r²SCAN", "program": "dft", "energy_above_hull_meV_per_atom": 0, "magnetic_order": "antiferromagnetic"}, "notes_on_the_results": {"notes": ["The same calculation in plain r²SCAN gives a mean of 164.04 eV. Part of that difference is the core's own, and alike in all of the element's crystals.", "The hole leaves the supercell charged. The DFT code adds 0.18 eV for its periodic images, with the electrons' permittivity of 11.0 to 12.1 that it gives in PBEsol+U.", "The remaining notes are on the crystal's structure and ground state.", "Without a U, the gap in r²SCAN of a compound with moments on an open d shell can be several times too narrow."]}, "run_times": {"this_property": ["HSE06 single point (28 atoms, 24 k-points, spin-polarised): 3.5 min on 16 vCPUs (AMD EPYC).", "PBEsol+U DFPT permittivity and Born charges with their ground state (28 atoms, 72 k-points, 240-point k-mesh for the density and further k-points of its own for the field's response, spin-polarised): 10 min on 32 vCPUs (Intel Xeon).", "pydefect, image-charge correction: 2 s on 4 vCPUs (Intel Xeon).", "HSE06 ΔSCF core-level binding energy from a ground state and a core-hole run, 4 runs (56 atoms, 12 k-points, spin-polarised): 64 min to 2.5 h each on 32 vCPUs, summing to 6.6 h.", "r²SCAN single point (28 atoms, 24 k-points, spin-polarised): 25 s on 16 vCPUs (AMD EPYC).", "r²SCAN ΔSCF core-level binding energy from a ground state and a core-hole run, 4 runs (56 atoms, 12 k-points, spin-polarised): 5.9 to 6.3 min each on 16 vCPUs (AMD EPYC), summing to 25 min.", "Together these used 226 vCPU-hours."]}}